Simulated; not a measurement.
{"material": "P6₃mc AlN(11-20) on P6₃mc MoN(11-20)", "what": "A dielectric film's permittivity, and the inverse capacitance of its ideal interface, calculated in r²SCAN+rVV10", "check_against_measurements": "The interface capacitance from this method failed its check against measurements, so it is only an ideal, abrupt interface's and shouldn't be taken for a real device's. On six measured capacitors it did worse than guessing, being about 60 m²/F too low for two of amorphous Al₂O₃, for which sapphire stood in, and from 7 too low to 9 too high for the others. The permittivities were far better than guessing, but also missed the bars that were set beforehand: the static one through a few crystals with soft modes, and the electronic one narrowly.", "cell": {"method": "Both lattices are from r²SCAN+rVV10 in VASP, and the electrode is strained to fit the film. This is the pair's smallest fit, whose faces needn't be those that would grow. The learned potential PET-MAD, with D3's dispersion, relaxed 48 placings and chose the endings and how the two lie. r²SCAN+rVV10 in our DFT code then relaxed the stack to 0.01 eV/Å, within any symmetry that it nearly had, and with the electrode's last 3 Å held where that potential left it. The DFT runs have no spin. It wasn't searched for unstable modes, and nothing tests whether the two would react.", "film": {"bulk_lattice_lengths_A": [3.102, 3.102, 4.972], "atoms": 112, "thickness_between_outer_atoms_A": 20.3, "plane_at_the_interface_before_relaxing": "4 Al and 4 N"}, "electrode": {"bulk_lattice_lengths_A": [5.733, 5.733, 5.637], "atoms": 64, "thickness_between_outer_atoms_A": 10.3, "plane_at_the_interface_before_relaxing": "4 Mo and 4 N", "strain_in_the_plane": "+0.1% and −4.7%"}, "shortest_distance_across": "1.87 Å, from the electrode's N to the film's Al"}, "definitions": "The permittivity is along the film's normal. For a film of thickness t, 1/C per area is t/(ε ε₀) plus this one interface's inverse capacitance, and a capacitor's other interface adds its own. t counts from where the film would begin if all its atoms had the density of its middle, and each Å by which that plane is moved into the film adds 11.29/ε m²/F. A negative value only means that the film acts thinner than t. The added oxide thickness is the same quantity in Å of SiO₂. The electrode's imperfect screening is included. A small part of that, the Fermi level's rise within its bands, was worked out from its levels outside the program. Here t counts from 0.90 Å above the electrode's highest atom. Our DFT code's own output counts t from the input's dielectric_boundary, midway between the two sides, and lacks that small part, so it prints another value.", "with_relaxed_ions": {"method": "r²SCAN+rVV10, on 5×3 k-points with 0.15 eV of Gaussian smearing. A charged sheet over the film draws in 3×10¹² electrons per cm², and the values come from a straight line through the potential's change in the film. The ions relax in its field, at 0 K, with the film free along its normal and in shear but clamped in its plane. Constant forces cancel those that the first relaxation left.", "program": "Our DFT code (PAW, 500 eV)", "known_error": "The permittivity was a median of 4% from measurements at room temperature, on 39 crystals, but four of the five measured above 30 came out 18 to 110% too high. The inverse capacitance failed its check, and in trials on about 40 stacks a thicker film, a tighter relaxation or an electrode's finer k-mesh moved it by up to 0.8 m²/F, but for one that then fell into another structure.", "errors_from_the_lines_bend_and_any_leak_alone": {"permittivity": 0.03, "inverse_capacitance_m2_per_F": 0.06}, "static_permittivity": 7.85, "inverse_interface_capacitance_m2_per_F": -0.2, "added_oxide_thickness_A": -0.1}, "with_frozen_ions": {"method": "r²SCAN+rVV10, on 5×3 k-points with 0.15 eV of Gaussian smearing. A charged sheet over the film draws in 3×10¹² electrons per cm², and the values come from a straight line through the potential's change in the film. The ions are frozen.", "program": "Our DFT code (PAW, 500 eV)", "known_error": "The permittivity was 5% too high on average, against 36 measured crystals. This inverse capacitance wasn't compared with measurements. A k-mesh twice as fine moved it by up to 0.3 m²/F on ten electrodes. VASP repeated it within 0.5 on five of the six stacks that had a value in both codes.", "errors_from_the_lines_bend_and_any_leak_alone": {"permittivity": 0.01, "inverse_capacitance_m2_per_F": 0.09}, "electronic_permittivity": 4.19, "inverse_interface_capacitance_m2_per_F": 0.1, "added_oxide_thickness_A": 0.0}, "bulk_crystal": {"method": "The dielectric response of the film's bulk crystal in r²SCAN+rVV10, along the film's normal, at 0 K and in a fixed cell", "program": "our DFT code", "known_error": "Against measurements, the electronic value was 5% too high on average (41 crystals). The static one was a median of 5% off (43), but up to 60% too high where a mode is soft, and over three times too high in rutile.", "pressure_at_this_lattice_GPa": 0.3, "static_permittivity": 7.74, "electronic_permittivity": 4.19}, "structure": {"about": "As relaxed above. The first 112 atoms are the film's.", "cell_in_the_plane_A": [[0.0, 5.372], [-9.944, 0.0]], "symbols": "Al Al N N Al Al N N Al Al N N Al Al N N Al Al N N Al Al N N Al Al N N Al Al N N Al Al N N Al Al N N Al Al N N Al Al N N Al Al N N Al Al N N Al Al N N Al Al N N Al Al N N Al Al N N Al Al N N Al Al N N Al Al N N Al Al N N Al Al N N Al Al N N Al Al N N Al Al N N Al Al N N Al Al N N Mo Mo Mo Mo N N N N Mo Mo N N N N Mo Mo Mo Mo Mo Mo N N N N Mo Mo N N N N Mo Mo Mo Mo Mo Mo N N N N Mo Mo N N N N Mo Mo Mo Mo Mo Mo N N N N Mo Mo N N N N Mo Mo", "positions_A": "-0.11 0.75 37.96; -2.60 4.65 37.96; -1.88 0.91 38.13; -4.37 4.49 38.13; -9.96 3.58 36.64; -2.50 1.82 36.64; -1.91 3.60 36.60; -4.39 1.80 36.60; -0.02 0.90 35.02; -2.51 4.49 35.02; -1.92 0.92 35.04; -4.41 4.48 35.04; -0.02 3.59 33.49; -2.51 1.80 33.49; -1.92 3.59 33.48; -4.40 1.80 33.48; -0.02 0.91 31.93; -2.51 4.49 31.93; -1.92 0.91 31.93; -4.40 4.49 31.93; -0.02 3.59 30.38; -2.51 1.80 30.38; -1.92 3.59 30.38; -4.41 1.80 30.38; -0.02 0.91 28.83; -2.51 4.49 28.82; -1.92 0.91 28.83; -4.41 4.49 28.83; -0.02 3.59 27.27; -2.51 1.80 27.27; -1.92 3.59 27.27; -4.41 1.80 27.28; -0.02 0.91 25.73; -2.51 4.49 25.72; -1.92 0.91 25.72; -4.41 4.49 25.73; -0.02 3.59 24.17; -2.51 1.80 24.17; -1.92 3.60 24.16; -4.41 1.81 24.18; -0.02 0.91 22.63; -2.51 4.49 22.60; -1.92 0.91 22.61; -4.40 4.49 22.63; -0.01 3.59 21.08; -2.52 1.80 21.06; -1.91 3.60 21.03; -4.42 1.81 21.09; -0.06 0.92 19.53; -2.46 4.50 19.45; -1.96 0.92 19.49; -4.35 4.55 19.59; -9.85 3.59 18.09; -2.69 1.82 17.99; -1.81 3.60 17.85; -4.52 1.83 18.07; -5.09 0.75 37.96; -7.57 4.65 37.96; -6.85 0.91 38.13; -9.34 4.49 38.13; -4.98 3.58 36.64; -7.47 1.81 36.64; -6.88 3.60 36.60; -9.37 1.80 36.60; -4.99 0.90 35.03; -7.48 4.49 35.02; -6.89 0.92 35.04; -9.38 4.48 35.04; -4.99 3.59 33.49; -7.48 1.80 33.49; -6.89 3.59 33.48; -9.38 1.80 33.48; -4.99 0.91 31.93; -7.48 4.49 31.93; -6.89 0.91 31.93; -9.38 4.49 31.93; -4.99 3.59 30.38; -7.48 1.80 30.38; -6.89 3.59 30.38; -9.38 1.80 30.38; -4.99 0.91 28.83; -7.48 4.49 28.82; -6.89 0.91 28.83; -9.38 4.49 28.83; -4.99 3.59 27.28; -7.48 1.80 27.27; -6.89 3.59 27.27; -9.38 1.80 27.28; -4.99 0.91 25.73; -7.48 4.49 25.72; -6.89 0.91 25.72; -9.38 4.49 25.72; -4.99 3.59 24.18; -7.48 1.80 24.17; -6.89 3.60 24.16; -9.38 1.80 24.18; -5.00 0.91 22.63; -7.48 4.49 22.60; -6.89 0.91 22.61; -9.38 4.49 22.63; -4.99 3.60 21.09; -7.50 1.81 21.06; -6.88 3.60 21.03; -9.39 1.81 21.08; -5.05 0.93 19.54; -7.43 4.50 19.44; -6.94 0.93 19.48; -9.33 4.52 19.56; -4.85 3.62 18.12; -7.66 1.83 17.97; -6.75 3.62 17.85; -9.49 1.81 18.04; -8.45 5.06 6.20; -8.50 2.38 6.24; -3.48 2.31 6.21; -3.53 5.00 6.24; -1.96 3.62 6.01; -5.04 0.93 6.00; -6.93 3.75 6.01; -0.07 1.07 6.00; -1.01 5.03 7.10; -5.98 2.34 7.10; -7.61 1.03 7.50; -9.33 3.76 7.51; -2.63 0.96 7.50; -4.35 3.61 7.51; -5.98 5.03 7.55; -1.00 2.34 7.56; -3.60 5.04 8.90; -3.38 2.35 8.98; -8.58 2.33 8.90; -8.36 5.02 8.98; -6.79 3.54 8.89; -0.20 0.86 8.88; -1.81 3.83 8.89; -5.18 1.14 8.88; -6.02 5.04 10.22; -0.99 2.34 10.20; -2.71 1.00 10.42; -4.25 3.75 10.42; -7.62 1.10 10.41; -9.28 3.67 10.42; -1.06 5.01 10.52; -5.83 2.34 10.48; -8.42 5.04 11.79; -8.46 2.36 12.01; -3.63 2.34 11.91; -3.33 5.03 11.95; -1.81 3.53 11.86; -5.16 0.84 11.85; -6.79 3.71 11.77; -0.16 1.06 11.79; -1.07 5.03 13.21; -5.93 2.34 13.16; -7.65 1.02 13.37; -9.23 3.81 13.35; -2.61 1.10 13.36; -4.34 3.75 13.36; -6.11 5.00 13.36; -0.83 2.34 13.36; -3.39 5.05 14.76; -3.57 2.37 14.85; -8.56 2.37 14.77; -8.31 5.05 14.89; -6.80 3.55 14.74; -0.15 0.86 14.77; -1.82 3.62 14.71; -5.14 0.93 14.70; -6.15 5.00 16.05; -0.85 2.32 16.04; -2.60 1.07 16.26; -4.34 3.87 16.29; -7.50 1.11 16.25; -9.37 3.85 16.25; -1.26 5.03 16.11; -5.72 2.31 16.11"}, "run_times": ["structure search with the learned potential PET-MAD and D3 (176 atoms): 817 s on 16 vCPUs (AMD EPYC).", "r²SCAN+rVV10 relaxation of the stack in our DFT code (176 atoms): 482 s on 32 vCPUs (AMD EPYC).", "r²SCAN+rVV10 gating of the stack with frozen ions in our DFT code (176 atoms): 729 s on 16 vCPUs (AMD EPYC).", "r²SCAN+rVV10 gating of the stack with relaxed ions in our DFT code (176 atoms): 1,508 s on 32 vCPUs (AMD EPYC).", "r²SCAN+rVV10 dielectric response of the bulk crystal in our DFT code (4 atoms): 18 s on 16 vCPUs (AMD EPYC)."]}